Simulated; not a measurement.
{"formula": "Cu2Hg0.25Co0.75GeS4", "space_group": "I-42m", "property": "random alloy", "of": {"alloy": "Cu2Hg1-xCoxGeS4", "x": 0.75}, "method": {"name": "r²SCAN on a special quasirandom cell of 128 atoms, at 0 K and without the entropy of mixing; the gap is HSE06's without spin–orbit coupling, from that cell's highest filled level to its lowest empty one", "program": "The DFT code, and icet 4.0 for the arrangement", "known_error": "We have no test on such alloys, and in our tests on seven alloys with a gap and no moments, whose interaction parameters were between 0 and 0.25 eV, those lay 0.03 eV from measured or fitted values on average, usually above."}, "notes": ["In our tests two codes' mixing energies differed by up to 1.3 meV per atom, which here would be 0.06 eV in the interaction parameter.", "Without a U, r²SCAN's gap in a compound with moments on an open d shell can be several times too narrow, or missing.", "r²SCAN can choose the wrong magnetic order for an end member, or give one to a crystal that really has none.", "Spin–orbit coupling is left out, which may narrow the gap.", "The cell holds only 4 Hg atoms, so it is a rough stand-in for a random alloy.", "The distances are means over each shared site's 4 nearest atoms.", "Our list of phases has no other structure of this formula, so none was compared."], "structure": {"cell": {"a": 5.299, "c": 10.559}, "sites": [["Cu", "4d", 0, 0.5, 0.25], [{"Hg": 0.25, "Co": 0.75}, "2a", 0, 0, 0], ["Ge", "2b", 0, 0, 0.5], ["S", "8i", 0.242, 0.242, 0.3723]], "relaxed_in": "r²SCAN", "starting_structure": "one between the relaxed Cu2HgGeS4 and Cu2CoGeS4, both begun in the structure of Cu2HgGeS4, which is a measured one from the Crystallography Open Database"}, "values": {"band_gap_eV": null, "mixing_energy_meV_per_atom": 3.5, "interaction_parameter_eV_per_shared_site": 0.148, "formation_energy_eV_per_atom": -0.434, "net_spin_moment_μB_per_atom": 0.0, "mean_sizes_of_spin_moments_in_atomic_spheres_μB": {"Co": 2.25}, "density_g_per_cm3": 4.73, "volume_Å3_per_atom": 18.53, "volume_above_vegards_law_percent": -0.2, "mean_nearest_neighbour_distances_Å": {"Hg–S": 2.54, "Co–S": 2.3}}, "ground_state": {"method": "r²SCAN", "program": "dft", "energy_above_hull_meV_per_atom": 3}, "notes_on_the_results": {"notes": ["Its gap in HSE06 has no value. The magnetic cell is over our size limit for HSE06, of about 1370 valence electrons.", "The cell's spins were started in the antiferromagnetic order that was found for Cu2CoGeS4. No other start was tried, so a lower state may exist, and a real alloy's spins may be disordered. The mixing energy is taken from each end member's own lowest state, which for Cu2HgGeS4 has no moments.", "The search for the arrangement kept half of the Co atoms on the sites of each direction of spin, as a random alloy has them on average.", "The structure is the supercell's average, in Cu2HgGeS4's symmetry, and the atoms lie up to 0.25 Å from its sites. A learned potential took the relaxation's first steps, and DFT finished it.", "The formation energy is relative to fcc Cu, ferromagnetic fcc Co (lower in r²SCAN than its usual form), solid Hg, diamond Ge and orthorhombic S₈."]}, "run_times": {"this_property": ["r²SCAN single point, 16 runs: from 6 s (8 atoms, 75 k-points, spin-polarised, light settings) to 28 s (16 atoms, 64 k-points, spin-polarised, light settings) on 4 vCPUs, summing to 4.0 min.", "r²SCAN single point, 3 runs (spin-polarised): from 12 s (16 atoms, 64 k-points, light settings) to 15 min (128 atoms, 18 k-points) on 16 vCPUs, summing to 16 min.", "r²SCAN relaxation, 3 runs (8 atoms): from 7 s (147 k-points, 4 steps) to 25 s (147 k-points, spin-polarised, 5 steps) on 4 vCPUs, summing to 53 s.", "r²SCAN relaxation (128 atoms, 12 k-points, spin-polarised, 4 steps): 12 min on 16 vCPUs (Intel Xeon).", "r²SCAN single point with band energies, 3 runs (8 atoms, 147 k-points): from 5 s (bands at 3 k-points) to 17 s (bands at 90 k-points) on 4 vCPUs (AMD EPYC), summing to 31 s.", "r²SCAN single point with band energies, 6 runs (spin-polarised): from 24 s (16 atoms, 144 k-points, bands at 15 k-points) to 65 min (128 atoms, 18 k-points, bands at 53 k-points) on 16 vCPUs, summing to 2.5 h.", "r²SCAN+SOC single point with band energies (8 atoms, 75 k-points, bands at 8 k-points): 19 s on 4 vCPUs (AMD EPYC).", "r²SCAN+SOC single point with band energies (8 atoms, 75 k-points, with a search for the band edges over many further k-points): 12 s on 16 vCPUs (AMD EPYC).", "The learned potential PET-OMat, first guess at the structure, which DFT may not use (8 atoms): 11 s on 4 vCPUs (AMD EPYC).", "The learned potential PET-OMat, relaxations of the shaken end members, with the choice of their supercell (128 atoms): 54 s on 4 vCPUs (AMD EPYC).", "icet and the learned potential PET-OMat, search for a special quasirandom structure, and its relaxation to start DFT from, 2 runs (128 atoms): 37 to 48 s each on 4 vCPUs (AMD EPYC).", "Together these used 48 vCPU-hours.", "Of these, the runs added for a random alloy's supercell (methods run: r²SCAN, a learned potential) used 48 vCPU-hours.", "A calculation may also rest on runs that weren't added for it.", "Its runs, timed or not, include those on its pure end members."]}}